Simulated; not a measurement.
{"subject": "Segregation of C in place of Si to the (110) twin boundary of NiSi (MnP type)", "series": ["Guests in place of Si at the (110) twin boundary of NiSi (MnP type), in which the guest changes", "C in place of Si at the grain boundaries of NiSi (MnP type), in which the boundary changes"], "method": "Plane-wave PAW r²SCAN, at a cutoff of 480 eV, with no spin–orbit coupling, zero-point energy or entropy. The periodic cell has 144 sites and one guest for every 0.68 nm² of the boundary, 8.3 Å from its images. Its size is fixed, and its second boundary, whose atoms are held, is 12.5 Å away. The learned potential PET-MAD proposed forms at the boundary from 42 starts. r²SCAN relaxed 6 of those forms, mostly the likeliest to be lowest. The perfect crystal, in a cell of 96 sites, was searched likewise. Throughout, the perfect crystal included, the guest replaces one Si atom. It may prefer another sort of site, which isn't compared here. A guest beside a vacancy wasn't tried, and a large one may lie lower there. Relaxations ran to 0.015 eV/Å, looser than the program's default, on 6 k-points with a Gaussian smearing of 0.25 eV. Each energy is a single point on 36 k-points, at a smearing of 0.15 eV, with a search for lower electronic states, extrapolated to no smearing. In those the program solves a few k-points and interpolates to the rest, which isn't its default, and the search's trials take a coarser mesh. The other cells' meshes are about as dense. The other methods are such single points on r²SCAN's lowest structures, scaled to their own volume of NiSi: PBEsol (390 eV, lengths × 0.9978) and RPBE (390 eV, lengths × 1.0162). Neighbours are an element's atoms up to 1.25 times as far as its nearest. A segregation energy is a form's energy less that of the guest's lowest form in the perfect crystal, so a negative one means that the boundary binds it. Whether the guest would dissolve or precipitate isn't tested.", "known_errors": "In our tests on 6 cases in conducting compounds, twice the area moved the lowest segregation energy by 0.03 eV on average (3% of the mean size, and at most 0.05 eV), and the change in the work of separation by 0.02 eV on average (2% of the mean size, and at most 0.03 eV). Harder searches on other potentials found a form over 0.05 eV lower, in the bulk or at the boundary, in 1 of 20 random cases, and on the faces in 1 of 20. The wider cells were of NiAl, RuAl and TiN, the searches were in those, ZrN and TaN, and neither had a silicide or an antisite.", "lab_check": "Too few measurements could be compared to pass or fail our segregation energies in conducting compounds. Against the only one, a loosely measured free energy in NiAl, r²SCAN bound the guest too strongly, by 438% of the measured size.", "clean_boundary": {"method": "r²SCAN", "crystal": "MnP type", "disorientation_deg": 66.63, "energy_J_m2": 0.647, "excess_volume_A": -0.05, "work_of_separation_J_m2": 3.24, "roomiest_hole_radius_A": 1.94, "roomiest_hole_radius_in_the_bulk_A": 1.93, "repeat_in_coincidence_cells": 1, "found_by": "A search of 999 trials on interatomic potentials, ranked by the learned PET-MAD, varied the grains' slide, the boundary's number of atoms and its repeat, at the crystal's composition. r²SCAN relaxed the lowest candidates, and this is the lowest of those that ended soundly, or the simplest that ties with it."}, "in_the_perfect_crystal": [{"form": "in place of Si", "r²SCAN": {"site_without_the_guest": {"neighbours": "6 Ni at a mean 2.34 Å and 4 Si at a mean 2.91 Å", "Voronoi_volume_A3": 12.3}, "guest_off_that_site_A": 0.32, "guest_to_neighbours_A": {"Ni": [1.93, 2.04, 2.04, 2.1, 2.1]}, "guest_Voronoi_volume_A3": 10.2, "largest_move_of_the_host_A": 0.37, "guest_Bader_charge_e": -0.76}}], "at_the_boundary": [{"form": "in place of Si, 0.9 Å from the plane (the tightest site)", "such_places_per_nm2": 5.88, "r²SCAN": {"site_without_the_guest": {"neighbours": "7 Ni at a mean 2.44 Å and 3 Si at a mean 2.59 Å", "Voronoi_volume_A3": 11.8}, "guest_off_that_site_A": 1.19, "guest_to_neighbours_A": {"Ni": [1.87, 1.91, 1.96], "Si": [1.91, 2.09]}, "guest_Voronoi_volume_A3": 9.7, "largest_move_of_the_host_A": 0.66, "guest_Bader_charge_e": -1.61, "segregation_energy_eV": -0.52}}, {"form": "in place of Si, 1.0 Å from the plane", "such_places_per_nm2": 5.88, "r²SCAN": {"site_without_the_guest": {"neighbours": "5 Ni at a mean 2.30 Å and 3 Si at a mean 2.55 Å", "Voronoi_volume_A3": 12.1}, "guest_off_that_site_A": 0.49, "guest_to_neighbours_A": {"Ni": [1.97, 2.04, 2.08, 2.18], "Si": [1.98]}, "guest_Voronoi_volume_A3": 10.5, "largest_move_of_the_host_A": 0.25, "guest_Bader_charge_e": -1.2, "segregation_energy_eV": -0.39}}, {"form": "in place of Si, 1.9 Å from the plane", "such_places_per_nm2": 5.88, "r²SCAN": {"site_without_the_guest": {"neighbours": "6 Ni at a mean 2.33 Å and 3 Si at a mean 2.80 Å", "Voronoi_volume_A3": 12.0}, "guest_to_neighbours_A": {"Ni": [1.95, 2.07, 2.08, 2.18, 2.19, 2.25], "Si": [2.62, 2.8, 3.08, 3.2, 3.22, 3.27]}, "guest_Voronoi_volume_A3": 9.8, "largest_move_of_the_host_A": 0.4, "guest_Bader_charge_e": -0.83, "segregation_energy_eV": -0.13}}, {"form": "in place of Si, 3.3 Å from the plane", "such_places_per_nm2": 5.88, "r²SCAN": {"site_without_the_guest": {"neighbours": "6 Ni at a mean 2.34 Å and 4 Si at a mean 2.88 Å", "Voronoi_volume_A3": 12.2}, "guest_to_neighbours_A": {"Ni": [1.96, 2.0, 2.05, 2.09, 2.09], "Si": [2.69, 2.91, 2.95, 3.21, 3.23, 3.29, 3.3, 3.34]}, "guest_Voronoi_volume_A3": 10.0, "largest_move_of_the_host_A": 0.44, "guest_Bader_charge_e": -0.77, "segregation_energy_eV": 0.06}}, {"form": "in place of Si, 2.2 Å from the plane (the roomiest site)", "such_places_per_nm2": 5.88, "r²SCAN": {"site_without_the_guest": {"neighbours": "6 Ni at a mean 2.36 Å and 4 Si at a mean 2.88 Å", "Voronoi_volume_A3": 12.5}, "guest_to_neighbours_A": {"Ni": [2.04, 2.11, 2.15, 2.17, 2.33], "Si": [2.23, 2.64]}, "guest_Voronoi_volume_A3": 10.6, "largest_move_of_the_host_A": 0.34, "guest_Bader_charge_e": -0.94, "segregation_energy_eV": 0.18}}], "lowest_form": {"segregation_energy_eV": {"r²SCAN": -0.52, "PBEsol": -0.4, "RPBE": -0.51}, "agreement": "The methods agree on the sign. In r²SCAN, PBEsol and RPBE the boundary binds the guest. They span 0.12 eV, or 23% of the largest."}, "cohesion": {"method": "The cell is parted at a cut whose work is within 3% of the least that was found for the clean boundary, by 13 Å of vacuum, with a dipole correction, and relaxed. The change in the work of separation is the guest's energy on the faces less that in its lowest form at the boundary (Rice and Wang's measure), so a positive one strengthens it and a negative one embrittles it. This is ideal brittle parting, with no plasticity, and it matters only as far as the guest gathers there. r²SCAN relaxed 6 of the potential's forms on the faces.", "lab_check": "Too few measurements could be compared to pass or fail our changes to cohesion in conducting compounds. r²SCAN had the right sign for 0 of 2 guests that mechanical tests find to strengthen NiAl's boundaries, or for 2 of 2 with the guest left where the cut finds it. No other compound was checked.", "doubts": ["Some of these results are doubtful; see the notes after them."], "with_the_guest_in_its_lowest_form_on_or_just_under_either_face": {"form": "in place of Si, 0.9 Å beneath the outermost plane of a face that ends in Ni and Si, though open to the vacuum", "r²SCAN": {"site_without_the_guest": {"neighbours": "5 Ni at a mean 2.30 Å and 2 Si at a mean 2.54 Å"}, "guest_off_that_site_A": 0.53, "guest_to_neighbours_A": {"Ni": [1.85, 1.87, 1.97, 1.98, 2.18], "Si": [2.06]}, "largest_move_of_the_host_A": 0.85, "guest_Bader_charge_e": -1.11, "change_in_work_function_eV": -0.05, "segregation_energy_eV": -1.58}, "change_in_work_of_separation_eV_per_guest": {"r²SCAN": -1.06, "PBEsol": -1.22, "RPBE": -0.97}, "at_this_coverage": {"r²SCAN": {"J_m2": -0.25, "percent_of_the_clean_work": -7.7}}, "agreement": "The methods agree on the sign. In r²SCAN, PBEsol and RPBE it lowers the work of separation of the boundary. They span 0.25 eV, or 20% of the largest."}, "with_the_guest_left_where_that_cut_finds_it": {"form": "in the outermost plane of a face that ends in Ni and Si, with one Si site left empty on the other face", "r²SCAN": {"site_without_the_guest": {"neighbours": "4 Ni at a mean 2.40 Å and 2 Si at a mean 2.50 Å"}, "guest_to_neighbours_A": {"Si": [1.83, 1.84], "Ni": [1.97, 2.08]}, "largest_move_of_the_host_A": 1.11, "guest_Bader_charge_e": -1.89, "change_in_work_function_eV": 0.1, "segregation_energy_eV": -0.9}, "change_in_work_of_separation_eV_per_guest": {"r²SCAN": -0.37, "PBEsol": -0.45, "RPBE": -0.53}, "at_this_coverage": {"r²SCAN": {"J_m2": -0.09, "percent_of_the_clean_work": -2.7}}, "agreement": "The methods agree on the sign. In r²SCAN, PBEsol and RPBE it lowers the work of this parting, which isn't the easiest. They span 0.16 eV, or 30% of the largest."}, "notes_on_the_results": {"doubts": ["So its faces are metastable, and the value of a guest that disturbs them is unsure by up to about 0.3 eV."]}}, "structure": {"about": "The lowest form at the boundary, relaxed in r²SCAN, in Å, from the guest outwards. The boundary is normal to z.", "cell": [[5.569, 6.108, 0.0], [-5.569, 6.108, 0.0], [0.0, 0.0, 25.082]], "atoms": "C 0.00 0.00 0.00; Ni -0.11 -1.55 1.04; Ni -0.12 0.50 -1.84; Si -1.02 0.57 1.52; Ni 1.85 -0.55 -0.30; Si -1.35 -1.26 -0.97; Ni -0.91 2.63 -0.39; Si -2.40 1.14 -1.32; Ni 1.97 -0.41 2.32; Si 1.36 -2.85 -0.07; Si 1.37 -0.94 -2.75; Ni 2.72 1.79 0.94; Si -2.30 -2.15 1.37; Si 1.25 3.22 0.05; Ni -2.86 1.75 0.95; Si 0.44 2.71 -2.30; Si 1.37 1.89 2.72; Si 3.18 1.12 -1.26; Ni -3.53 -0.68 -0.36; Ni -0.81 2.64 2.37; Ni -0.80 -3.56 -0.40; Ni -0.11 0.44 3.66; Ni -0.81 -1.70 -3.22; Si 0.47 -1.88 3.24; Ni 1.98 1.30 -3.25; Si -1.41 0.56 -3.74; Si 3.25 -2.07 1.38; Si 0.42 -3.44 -2.35; Ni -3.55 -0.41 2.22; Ni 2.62 -2.68 -1.97; Ni -0.73 -3.64 2.29; Si 4.08 -1.25 -0.97; Ni -2.92 -2.69 -1.88; Si 4.11 0.31 1.90; Si -2.30 -0.27 4.14; Ni -0.16 4.81 0.92; Ni -3.60 1.27 -3.28; Si -4.18 -0.96 -2.68; Ni -0.12 2.27 -4.60; Ni 2.68 -2.53 3.71; Si -1.37 2.14 4.59; Si 0.57 -5.23 0.54; Ni -2.88 -2.52 3.68; Si 3.25 -0.30 4.22; Si 1.46 -4.29 2.87; Si 0.50 4.31 3.18; Si 0.45 -1.57 -5.15; Ni 2.66 -0.85 -4.66; Ni -0.80 -1.69 5.13; Ni -0.82 4.42 -3.22; Ni -2.92 -0.86 -4.64; Si 4.16 0.56 -3.71; Ni 1.99 1.43 5.05; Si -2.32 2.99 -4.17; Si -2.34 -3.11 -4.14; Si 1.40 0.88 -5.53; Ni -0.14 -5.68 -1.77; Si 0.48 0.02 5.97; Ni -0.14 -3.84 -4.61; Ni -0.80 0.16 -6.03; Si -1.38 -3.93 4.58; Si 1.38 -2.44 5.61; Ni -3.57 1.42 5.11; Ni -0.78 4.40 5.12; Ni -0.11 -5.65 3.80; Si 1.40 3.67 5.59; Si 0.45 4.55 -5.13; Ni -0.10 2.26 6.53; Si -4.18 0.87 -5.54; Ni 2.67 -0.74 6.46; Ni 1.98 -2.96 -6.08; Si -1.39 2.42 -6.52; Ni -2.89 -0.74 6.45; Ni 1.97 3.15 -6.06; Si -2.32 -1.26 -6.95; Si -2.30 1.53 7.00; Ni -0.12 -3.87 6.53; Si -1.40 -3.69 -6.51; Ni -0.12 -1.98 -7.41; Ni 4.76 0.16 -6.02; Si 3.26 -1.26 -6.96; Si -1.39 -2.15 7.39; Si 3.25 1.53 6.99; Si -5.08 -0.01 6.02; Ni -0.79 0.12 7.91; Ni 2.66 1.00 -7.44; Si 0.47 0.25 -7.97; Ni -2.91 1.00 -7.45; Ni -0.12 4.13 -7.41; Si -1.38 3.97 7.39; Si 1.40 -0.61 8.37; Ni 1.99 -2.87 7.89; Ni 1.99 3.24 7.89; Si 1.42 2.73 -8.34; Ni -0.79 1.99 -8.75; Si 0.49 1.82 8.82; Si 1.42 -3.38 -8.34; Ni 1.98 -1.15 -8.88; Ni 4.77 0.12 7.93; Si -4.16 -0.61 8.37; Si -5.11 0.25 -7.97; Ni -0.11 -2.03 9.30; Si -1.36 -1.83 -9.37; Ni -3.59 -1.15 -8.88; Ni -0.79 -4.12 -8.75; Ni 2.67 1.10 9.26; Ni -2.89 1.09 9.26; Si 0.49 -4.29 8.82; Si -2.30 0.56 -9.68; Ni -0.11 4.08 9.30; Si 3.27 0.56 -9.68; Si -1.36 -0.31 10.19; Ni -0.13 -0.07 -10.31; Si -1.35 4.28 -9.37; Si -2.30 -2.79 9.83; Si -2.31 3.32 9.83; Ni 2.00 -1.06 10.60; Si 0.56 2.10 -10.64; Ni -0.81 1.91 10.73; Ni 2.71 2.82 -10.28; Si 4.20 -0.31 10.19; Ni -2.86 2.82 -10.28; Ni -3.57 -1.06 10.60; Si 1.43 1.23 11.22; Si 0.56 -4.00 -10.64; Si 1.36 -1.59 -11.20; Ni -0.81 -4.20 10.73; Ni 5.44 -0.07 -10.31; Ni 2.01 0.63 -11.61; Si 0.49 -2.49 11.54; Ni -0.77 -2.43 -11.62; Si -4.14 1.23 11.23; Si 0.49 3.62 11.54; Ni -0.07 -0.23 12.13; Si 1.36 4.51 -11.20; Ni -3.56 0.63 -11.61; Si -1.42 1.46 -12.03; Ni -0.77 3.68 -11.62; Si -2.22 -0.95 12.49; Ni 2.65 2.98 12.16; Si 4.15 1.46 -12.03; Ni 2.65 -3.13 12.16; Si 3.35 -0.95 12.49; Ni -0.07 5.88 12.13"}, "run_times": ["relaxations with the learned potential PET-MAD, which propose the guest's sites, 3 runs (96 to 144 atoms): 84 to 615 s each on 16 vCPUs (AMD EPYC).", "r²SCAN relaxation, 23 runs (96 to 144 atoms): 98 to 979 s each on 8 vCPUs (AMD EPYC).", "r²SCAN single point, with a search for lower electronic states, in the DFT code, 2 runs (96 atoms): 336 to 509 s each on 8 vCPUs (AMD EPYC).", "PBEsol stresses of the perfect crystal, for its lattice, in the DFT code (8 atoms): 54 s on 16 vCPUs (AMD EPYC).", "PBEsol single point, with a search for lower electronic states, in the DFT code, 2 runs (96 atoms): 244 to 282 s each on 8 vCPUs (AMD EPYC).", "RPBE stresses of the perfect crystal, for its lattice, in the DFT code (8 atoms): 49 s on 16 vCPUs (AMD EPYC).", "RPBE single point, with a search for lower electronic states, in the DFT code, 2 runs (96 atoms): 251 to 263 s each on 8 vCPUs (AMD EPYC).", "r²SCAN single point, with a search for lower electronic states, in the DFT code, 6 runs (144 atoms): 33 to 58 s each on one H200.", "r²SCAN single point, with a search for lower electronic states, in the DFT code, 2 runs (144 atoms): 41 to 56 s each on one H100.", "PBEsol single point, with a search for lower electronic states, in the DFT code, 5 runs (144 atoms): 21 to 40 s each on one H200.", "RPBE single point, with a search for lower electronic states, in the DFT code, 5 runs (144 atoms): 20 to 33 s each on one H200.", "r²SCAN single point, with a search for lower electronic states, in the DFT code (144 atoms): 649 s on 16 vCPUs (AMD EPYC)."]}